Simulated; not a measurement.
{"formula": "Cs2CoO3", "space_group": "Cmce", "property": "surface energy and band edges", "of": {"face": "(0 0 1)", "termination": "CsO, with CsO at 0.93 Å and Co at 1.40 Å beneath it as cut"}, "method": {"name": "r²SCAN+U (U = 2.3 eV on Co) on a slab, with HSE06 for the band edges that are marked so", "program": "dft", "known_error": "Magnets with a gap are untested, and on ten faces of other crystals ionisation energies were on average 0.8 eV too low in r²SCAN and 0.4 eV off in HSE06, and up to 1.7 and 1.1 too low. No slab in those tests had a U."}, "notes": ["The slab was started in the crystal's magnetic order, and no other was tried at the face.", "The moments are sizes, for each element's outermost atoms, however deep those lie. Each is within a sphere whose radius is about 0.4 of its atom's shortest bond, so a change in that bond at the face changes the value by that alone.", "The cut breaks 15.9 Cs–O (3.03 to 3.32 Å) bonds per nm², for the two new faces together.", "With a U, the d or f electrons at a face may have several states, and no other was sought.", "The slab is bare and stoichiometric. A learned potential (PET-OMat) chose its cut and starting positions, from which r²SCAN+U relaxed it, with its middle held. A reconstruction may have been missed.", "The remaining notes are on the crystal's structure and ground state.", "In our tests on oxides, the gap in r²SCAN with a U missed measured ones by 0.5 eV on average, and was about as often too wide as too narrow.", "r²SCAN+U can choose the wrong magnetic order, or give one to a crystal that really has none."], "values": {"surface_energy_J_per_m2": 0.23, "ionisation_energy_eV": 4.19, "electron_affinity_eV": 2.39, "ionisation_energy_hse06_eV": 4.97, "electron_affinity_hse06_eV": 1.92, "gap_at_face_eV": 1.81, "tensile_surface_stress_averaged_over_directions_N_per_m": 0.4, "outer_atoms_move_out_from_slab_middle_A": {"O": -0.06, "Cs": -0.07}, "moment_within_spheres_of_topmost_atoms_μB": {"O": 0.51, "Co": 2.83}, "their_moment_within_spheres_in_the_crystal_μB": {"O": 0.48, "Co": 2.84}}, "structure": {"cell": {"a": 5.995, "b": 12.58, "c": 13.794}, "sites": [["Cs", "8f", 0, 0.0562, 0.1395], ["Cs", "8f", 0, 0.1377, 0.574], ["Co", "8f", 0, 0.2396, 0.3239], ["O", "8e", 0.25, 0.2659, 0.25], ["O", "8f", 0, 0.1044, 0.3563], ["O", "8f", 0, 0.1767, 0.9252]], "relaxed_in": "r²SCAN+U (U = 2.3 eV on Co)", "starting_structure": "a calculated one from the Materials Project", "slab": {"atoms": 96, "thickness_A": 27.6, "surface_cell": {"a": 5.99, "b": 12.58, "gamma": 90.0}}}, "ground_state": {"method": "r²SCAN+U", "program": "dft", "energy_above_hull_meV_per_atom": 0, "magnetic_order": "antiferromagnetic"}, "notes_on_the_results": {"notes": ["Another cut of this face gives 0.48 J/m²."]}, "run_times": {"this_property": ["The learned potential PET-OMat, first guess at the structure, which DFT may not use (48 atoms): 12 s on 4 vCPUs (Intel Xeon).", "The learned potential PET-OMat, screening and relaxations of candidate slabs, 4 runs: from 2.1 min (at most 96 atoms, 1 face) to 12 min (at most 200 atoms, 8 faces) on 16 vCPUs, summing to 22 min.", "r²SCAN+U relaxation in a fixed cell (48 atoms, 6 k-points, spin-polarised, cell with vacuum, 4 steps): 82 s on 16 vCPUs (AMD EPYC).", "r²SCAN+U relaxation in a fixed cell (48 atoms, 6 k-points, spin-polarised, cell with vacuum, 5 steps): 5 s on one H100 GPU.", "r²SCAN+U single point, 3 runs (48 atoms, spin-polarised): from 47 s (20 k-points) to 2.2 min (8 k-points, cell with vacuum) on 4 vCPUs (Intel Xeon 6975P-C), summing to 4.6 min.", "r²SCAN+U single point, 2 runs (48 atoms, 16 k-points, spin-polarised): 22 to 27 s each on 16 vCPUs (AMD EPYC).", "r²SCAN+U relaxation in a fixed cell, 6 runs (spin-polarised, cell with vacuum): from 1.7 min (48 atoms, 6 k-points, 7 steps) to 7.0 min (144 atoms, 3 k-points, 5 steps) on 16 vCPUs, summing to 25 min.", "r²SCAN+U single point, 10 runs (spin-polarised, cell with vacuum): from 33 s (48 atoms, 3 k-points) to 5.0 min (144 atoms, 4 k-points) on 16 vCPUs, summing to 26 min.", "r²SCAN+U single point with band energies, 5 runs (spin-polarised): from 37 s (48 atoms, 8 k-points, bands at 1 k-point) to 17 min (96 atoms, 8 k-points, bands at 22 k-points, cell with vacuum) on 16 vCPUs (Intel Xeon), summing to 50 min.", "HSE06 single point with band energies (48 atoms, 6 k-points, bands at 2 k-points, spin-polarised): 2.3 min on 32 vCPUs (Intel Xeon).", "HSE06 single point, 4 runs (3 k-points, spin-polarised, cell with vacuum): from 4.0 min (48 atoms) to 26 min (96 atoms) on 16 vCPUs (Intel Xeon), summing to 40 min.", "Together these used 45 vCPU-hours and 5 s of an H100.", "These runs were for 4 cuts of its faces together."]}}